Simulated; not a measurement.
{"formula": "Bi5Sb3", "space_group": "Cm", "property": "electric field gradients and quadrupole couplings", "method": {"name": "r²SCAN+rVV10", "program": "dft", "known_error": "In our tests on 74 crystals, 83 quadrupole couplings of various elements lay typically 10% from the measured ones, and within 25% four times in five, though small ones can be far off."}, "notes": ["The gradients are for atoms at rest. Vzz is the tensor's principal value of largest size. A coupling is the size of eQVzz/h, for the isotope's tabulated quadrupole moment Q (Stone, IAEA, INDC(NDS)-0833, 2021, and for Bi arXiv:2503.19488). A site's number counts its element's sites in the structure's order. The gradients are calculated with harder PAW data than usual, which can change the gradients at elements other than Bi by about a tenth.", "Spin–orbit coupling is left out, which can move the gradients at and beside Bi and Sb. In our tests it moved some heavy elements' by next to nothing, and Bi's in Bi₂Se₃ by over half."], "caution": "Some of these results are doubtful; see the notes after them.", "structure": {"cell": {"a": 9.416, "b": 8.91, "c": 7.711, "beta": 123.11}, "sites": [["Bi", "2a", 0, 0, 0], ["Bi", "2a", 0.2055, 0, 0.4756], ["Bi", "2a", 0.5049, 0, 0.0134], ["Bi", "4b", 0.0025, 0.2528, 0.5104], ["Sb", "2a", 0.7014, 0, 0.4772], ["Sb", "4b", 0.2001, 0.2506, 0.9743]], "relaxed_in": "r²SCAN+rVV10", "starting_structure": "a guess, made by putting other elements into another crystal's structure, and relaxing or resizing it with learned potentials"}, "values": {"sites": {"Bi1": {"Vzz_1e21_V_per_m2": -6.65, "asymmetry": 0.85, "Vzz_axis": "at 76° to its shortest bond (to Sb)", "isotope": "209Bi", "quadrupole_coupling_size_MHz": 67.9, "highest_NQR_line_MHz": 10.6}, "Bi2": {"Vzz_1e21_V_per_m2": -8.13, "asymmetry": 0.37, "Vzz_axis": "at 74° to its shortest bond (to Bi)", "isotope": "209Bi", "quadrupole_coupling_size_MHz": 83.0, "highest_NQR_line_MHz": 13.7}, "Bi3": {"Vzz_1e21_V_per_m2": -6.73, "asymmetry": 0.4, "Vzz_axis": "at 45° to its shortest bond (to Sb)", "isotope": "209Bi", "quadrupole_coupling_size_MHz": 68.7, "highest_NQR_line_MHz": 11.3}, "Bi4": {"Vzz_1e21_V_per_m2": -12.1, "asymmetry": 0.41, "Vzz_axis": "at 84° to its shortest bond (to Sb)", "isotope": "209Bi", "quadrupole_coupling_size_MHz": 124, "highest_NQR_line_MHz": 20.4}, "Sb1": {"Vzz_1e21_V_per_m2": -6.04, "asymmetry": 0.38, "isotope": "121Sb", "quadrupole_coupling_size_MHz": 79.4, "highest_NQR_line_MHz": 23.2}, "Sb2": {"Vzz_1e21_V_per_m2": -6.36, "asymmetry": 0.09, "isotope": "121Sb", "quadrupole_coupling_size_MHz": 83.5, "highest_NQR_line_MHz": 25.0}}}, "ground_state": {"method": "r²SCAN+rVV10", "program": "dft", "energy_above_hull_meV_per_atom": 7, "magnetic_order": "none"}, "notes_on_the_results": {"notes": ["By Löwdin's projections, Bi2's p orbital along the axis of Vzz holds 1.09 electrons, and the two across it 1.04 each on average; Bi3's p orbital along the axis of Vzz holds 1.03 electrons, and the two across it 0.97 each on average; Bi4's p orbital along the axis of Vzz holds 1.04 electrons, and the two across it 0.98 each on average. These counts move charge from anions to cations, so they compare only between sites with like neighbours, and to about 0.03 electron. In our tests an imbalance of under 0.2 electron followed the gradient poorly.", "At Sb1 and Sb2, a coarser mesh of k-points may change the gradient by up to a quarter, or by 0.04 × 10²¹ V/m² where it is small.", "Where the asymmetry is near 1, Vzz's sign and axis say little.", "The remaining notes are on the crystal's structure and ground state.", "The ground state's bands, in r²SCAN+rVV10, touch or overlap only slightly, and that functional can close a real gap."]}, "run_times": {"this_property": ["r²SCAN+rVV10 single point with electric field gradients, 2 runs (8 atoms, 800 eV cutoff): 1.9 min (704 k-points) and 2.7 min (1,485 k-points) on 16 vCPUs (AMD EPYC).", "r²SCAN+rVV10 single point (8 atoms, 360 k-points): 29 s on 16 vCPUs (AMD EPYC).", "Together these used 82 vCPU-minutes."]}}